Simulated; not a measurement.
{"formula": "MgZrCuZn", "space_group": "F-43m", "property": "plasma frequency and Fermi velocity", "method": {"name": "r²SCAN", "program": "The DFT code and BoltzTraP2 26.3.1", "known_error": "In our tests on 28 metals, its plasma frequencies missed the measured ones by 13% in the median and were mostly too high, most of all in the magnets Fe and FeSn, at 1.7 and 2.6 times the measured."}, "notes": ["BoltzTraP2 interpolated the bands from 120 irreducible k-points. The sums over the Fermi surface are at 300 K, without spin–orbit coupling. The plasma frequency is Drude's, unscreened. All electrons are taken to have one mean free path λ, which isn't calculated. Correlations that make electrons heavier are left out."], "values": {"plasma_frequency_eV": 5.09, "rms_fermi_velocity_1e5_m_per_s": 6.52, "resistivity_times_mean_free_path_1e-16_ohm_m2": 12.5}, "structure": {"cell": {"a": 6.435}, "sites": [["Mg", "4a", 0, 0, 0], ["Zr", "4b", 0.5, 0.5, 0.5], ["Cu", "4c", 0.25, 0.25, 0.25], ["Zn", "4d", 0.75, 0.75, 0.75]], "relaxed_in": "r²SCAN", "starting_structure": "a calculated one from the Alexandria database"}, "ground_state": {"method": "r²SCAN", "program": "dft", "energy_above_hull_meV_per_atom": 10, "magnetic_order": "none"}, "notes_on_the_results": {"notes": ["On their own k-mesh, these sums have 0.39 states per eV and atom at the Fermi level."]}, "run_times": {"this_property": ["r²SCAN single point with band energies, 3 runs (4 atoms, 9×9×9 k-mesh): from 4 s (bands at 47 k-points) to 18 s (bands at 320 k-points) on 4 vCPUs (AMD EPYC), summing to 27 s.", "BoltzTraP2, band interpolation and Boltzmann transport, 2 runs (4 atoms, 2 bands): 6 s (47 irreducible k-points) and 6 s (120 irreducible k-points) on 4 vCPUs (AMD EPYC).", "Together these used 2.6 vCPU-minutes."]}}